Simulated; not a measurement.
{"formula": "C18H28Br2", "space_group": "P-1", "property": "refractive index and optical absorption", "method": {"name": "r²SCAN+rVV10 by independent particles, moved to HSE06's gap, without excitons, local fields, phonons or spin–orbit coupling", "program": "dft", "known_error": "In our tests on three crystals of molecules or rare-gas atoms the refractive index was 6 to 9% too high, partly because their relaxed cells are denser than the measured ones."}, "notes": ["Local fields, which are strong in a molecule or a molecular ion, would lower the index most along its bonds, and can halve the birefringence.", "The onsets rest on HSE06's gap, which is too narrow in such crystals, and leave out excitons, which lower a real edge and so take back much of that error, or reverse it. In our two tests, that gap lay 0.3 and 0.4 eV above the measured edge of absorption.", "The remaining notes are on the crystal's structure and ground state.", "In a crystal of molecules, the gap in r²SCAN+rVV10 was typically 35 to 45% narrower than by G₀W₀ in our tests."], "structure": {"cell": {"a": 6.643, "b": 7.604, "c": 9.659, "alpha": 108.95, "beta": 99.37, "gamma": 108.21}, "sites": [["C", "2i", 0.0329, 0.0358, 0.3043], ["C", "2i", 0.0439, 0.5096, 0.8697], ["C", "2i", 0.1427, 0.0593, 0.8501], ["C", "2i", 0.1708, 0.5978, 0.1358], ["C", "2i", 0.2215, 0.6105, 0.0038], ["C", "2i", 0.2642, 0.1543, 0.3035], ["C", "2i", 0.3714, 0.1685, 0.84], ["C", "2i", 0.4345, 0.2324, 0.4582], ["C", "2i", 0.4526, 0.7248, 0.0053], ["H", "2i", 0.017, 0.8647, 0.6103], ["H", "2i", 0.0387, 0.9164, 0.3431], ["H", "2i", 0.0984, 0.1657, 0.9345], ["H", "2i", 0.1462, 0.9425, 0.8926], ["H", "2i", 0.2633, 0.2808, 0.2725], ["H", "2i", 0.3, 0.6729, 0.2443], ["H", "2i", 0.31, 0.0569, 0.2136], ["H", "2i", 0.3617, 0.2777, 0.7904], ["H", "2i", 0.3997, 0.3412, 0.5469], ["H", "2i", 0.4167, 0.0592, 0.759], ["H", "2i", 0.3966, 0.6938, 0.5433], ["H", "2i", 0.4287, 0.1077, 0.4927], ["H", "2i", 0.4464, 0.8344, 0.9554], ["H", "2i", 0.5039, 0.6203, 0.9249], ["Br", "2i", 0.0951, 0.5159, 0.6829]], "relaxed_in": "r²SCAN+rVV10", "starting_structure": "a measured one from the Crystallography Open Database"}, "values": {"refractive_index_at_long_wavelengths": 1.71, "electronic_permittivity": 2.93, "refractive_index_at_589_nm": 1.74, "refractive_index_at_589_nm_by_polarisation": {"at 19° from b": 1.61, "at 42° from a": 1.75, "at 15° from c": 1.86}, "birefringence_at_long_wavelengths": 0.229, "birefringence_at_589_nm": 0.257, "abbe_number": 33, "onset_of_direct_absorption_at_1_per_μm_eV": 5.04, "onset_above_band_gap_eV": 0.02, "onset_of_direct_absorption_at_10_per_μm_eV": 5.04, "direct_absorption_at_589_nm_per_μm": 0, "efficiency_of_an_ideal_solar_cell_0.5_μm_thick_by_direct_absorption_percent": 0.0}, "ground_state": {"method": "r²SCAN+rVV10", "program": "dft", "energy_above_hull_meV_per_atom": 65, "magnetic_order": "none"}, "notes_on_the_results": {"notes": ["Every transition is moved up by 0.77 eV, which makes the least direct gap 5.04 eV, as in HSE06. The band gap in HSE06 is 5.02 eV, and without phonons nothing is absorbed between the two.", "The transition across r²SCAN+rVV10's least direct gap, at Γ, is allowed: its Kane energy 2|p|²/m is 1.87 eV, as a mean over polarisations.", "Some polarisation reaches 1 per μm at 5.04 eV, and at 6.28 eV all of them do, a spread of 1.23 eV. The first polarisation lies along c and the last at 25° from b, 83° apart.", "Up to 12 eV, the mean ε₂, smoothed by 0.1 eV, has peaks of 2.9 at 5.2 eV, 2.2 at 5.9 eV and 2.7 at 9.9 eV.", "The remaining notes are on the crystal's structure and ground state.", "Its volume ends 5% smaller than in the measured structure from which it began. The calculation leaves out thermal and zero-point expansion."]}, "run_times": {"this_property": ["HSE06 single point with band energies (48 atoms, 18 k-points, bands at 6 k-points): 17 s on 16 vCPUs (AMD EPYC).", "r²SCAN+rVV10 single point with independent-particle optics (48 atoms, 60 k-points, 165 bands, k·p interpolation between the k-points): 37 s on 16 vCPUs (AMD EPYC).", "r²SCAN+rVV10 single point with independent-particle optics (48 atoms, 60 k-points, 1 k-point for the optics, 70 empty bands): 28 s on 16 vCPUs (AMD EPYC).", "Together these used 22 vCPU-minutes."]}}